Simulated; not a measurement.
{"series": "Core levels after a step on several surfaces: first Hf(NMe₂)₄ binds at X–H and loses NMe₂ as HNMe₂; and in this step the grafted group loses NMe₂ as HNMe₂ to another X–H", "what_changes": "the surface", "about": "These values are gathered from the members' own records, and the series may have further members that aren't given here. A pair of members is compared in the methods that have both. The methods disagree on it if two put it in opposite orders, each by more than any stated margin, and it's otherwise too close to tell if one is within that margin. Signs are counted likewise. A percentage is null where the mean size is within the margin. Agreement between methods doesn't show that they're right.", "quantities": [{"quantity": "Hf 4f7/2 binding energy from the clean face's vacuum level, in eV", "methods_and_checks": ["Plane-wave PAW DFT in VASP 6.6.1, as the difference of total energies with and without a core hole, corrected on a surface for the hole's periodic images. Each functional takes the same structure, which r²SCAN+rVV10 in our DFT code relaxed, mostly from a learned potential's proposal. Each element's binding energies are tied to one measured line, so the functionals' agreement on their size shows little, and it's their changes between members that test them. The runs have a frozen core, and on our test molecules r²SCAN's 2p shifts of Al, Si, P and S were on average 6 to 7% larger than all-electron PySCF's, by up to 0.6 eV, and some metals' were off by as large a share or more. A small shift whose initial- and final-state parts nearly cancel can be off by a larger one. A member with unlike atoms of an element gives the sort that its note names. Unless the quantity names an element, that atom can be of another element from one member to the next, as the one that binds comes first. Outside metals each face has its own zero, its vacuum level, so a change of binding energy between faces includes that of their potentials, and spectra wouldn't show it as it stands. Members can differ in their site and coverage, and their own records have the known errors."], "members": [{"member": "amorphous HfO₂ with 6.7 OH per nm²", "note": "4f7/2 of Hf in C4H12HfN2, bonded to 2 N, and to 4 O of the surface; its sort is unchecked against measurements", "r²SCAN": 20.24, "HSE06": 20.23, "PBEsol": 19.92}, {"member": "amorphous InGaZnO₄ with 6.9 OH per nm²", "note": "4f7/2 of Hf in C4H12HfN2, bonded to 2 N, and to 3 O of the surface; its own record has a doubt; its sort is unchecked against measurements", "r²SCAN": 20.09, "HSE06": 20.11, "PBEsol": 19.76}, {"member": "amorphous Ta₂O₅ with 4.7 OH per nm²", "note": "4f7/2 of Hf in C4H12HfN2, bonded to 2 N, and to 3 O of the surface; its sort is unchecked against measurements", "r²SCAN": 20.5, "HSE06": 20.52, "PBEsol": 20.18}, {"member": "hydroxylated hexagonal La₂O₃(0001), with 10.0 OH per nm²", "note": "4f7/2 of Hf in C4H12HfN2, bonded to 2 N, and to 3 O of the surface; its own record has a doubt; its sort is unchecked against measurements. Its energy was slow to settle, as La₂O₃'s is without a hole too.", "r²SCAN": 18.47, "HSE06": 18.46, "PBEsol": 18.2}, {"member": "hydroxylated monoclinic HfO₂(-111), with 2.3 terminal OH and 2.3 bridging OH per nm²", "note": "4f7/2 of Hf in C4H12HfN2, bonded to 2 N, and to 3 O of the surface; its sort is unchecked against measurements", "r²SCAN": 20.48, "HSE06": 20.47, "PBEsol": 20.18}, {"member": "hydroxylated monoclinic HfO₂(001), with 7.6 bridging OH per nm²", "note": "4f7/2 of Hf in C4H12HfN2, bonded to 2 N, and to 3 O of the surface; its sort is unchecked against measurements", "r²SCAN": 20.88, "HSE06": 20.88, "PBEsol": 20.56}, {"member": "hydroxylated monoclinic ZrO₂(-111), with 4.5 bridging OH per nm²", "note": "4f7/2 of Hf in C4H12HfN2, bonded to 2 N, and to 4 O of the surface; its own record has a doubt; its sort is unchecked against measurements", "r²SCAN": 19.94, "HSE06": 19.89, "PBEsol": 19.67}, {"member": "β-Si₃N₄(0001) with 6.0 NH₂ and 6.0 NH per nm²", "note": "4f7/2 of Hf in C4H12HfN2, bonded to 2 N, and to 3 N of the surface; its sort is unchecked against measurements", "r²SCAN": 19.26, "HSE06": 19.22, "PBEsol": 18.96}], "agreement": {"margin": 0.1, "all methods": {"on_each_member's_sign": {"agree": 8, "disagree": 0}, "on_each_pair's_order": {"agree": 26, "disagree": 0, "too_close_to_tell": 2}}, "HSE06 against r²SCAN": {"on_each_member's_sign": {"agree": 8, "disagree": 0}, "on_each_pair's_order": {"agree": 27, "disagree": 0, "too_close_to_tell": 1}, "mean_difference": -0.01, "mean_absolute_difference_as_percent_of_the_mean_size": 0.1, "mean_absolute_difference_in_changes_between_members_as_percent_of_their_mean_size": 3.3}, "PBEsol against r²SCAN": {"on_each_member's_sign": {"agree": 8, "disagree": 0}, "on_each_pair's_order": {"agree": 26, "disagree": 0, "too_close_to_tell": 2}, "mean_difference": -0.304, "mean_absolute_difference_as_percent_of_the_mean_size": 1.5, "mean_absolute_difference_in_changes_between_members_as_percent_of_their_mean_size": 3.0}}}, {"quantity": "N 1s binding energy from the clean face's vacuum level, in eV", "methods_and_checks": ["Plane-wave PAW DFT in VASP 6.6.1, as the difference of total energies with and without a core hole, corrected on a surface for the hole's periodic images. Each functional takes the same structure, which r²SCAN+rVV10 in our DFT code relaxed, mostly from a learned potential's proposal. Each element's binding energies are tied to one measured line, so the functionals' agreement on their size shows little, and it's their changes between members that test them. The runs have a frozen core, and on our test molecules r²SCAN's 2p shifts of Al, Si, P and S were on average 6 to 7% larger than all-electron PySCF's, by up to 0.6 eV, and some metals' were off by as large a share or more. A small shift whose initial- and final-state parts nearly cancel can be off by a larger one. A member with unlike atoms of an element gives the sort that its note names. Unless the quantity names an element, that atom can be of another element from one member to the next, as the one that binds comes first. Outside metals each face has its own zero, its vacuum level, so a change of binding energy between faces includes that of their potentials, and spectra wouldn't show it as it stands. Members can differ in their site and coverage, and their own records have the known errors."], "members": [{"member": "amorphous HfO₂ with 6.7 OH per nm²", "note": "1s of N in C4H12HfN2, bonded to 2 C and Hf, and to Hf of the surface; its sort is unchecked against measurements", "r²SCAN": 402.23, "HSE06": 402.34, "PBEsol": 402.39}, {"member": "amorphous InGaZnO₄ with 6.9 OH per nm²", "note": "1s of N in C4H12HfN2, bonded to 2 C and Hf, and to Ga of the surface; its own record has a doubt; its sort is unchecked against measurements", "r²SCAN": 403.15, "HSE06": 403.27, "PBEsol": 403.27}, {"member": "amorphous Ta₂O₅ with 4.7 OH per nm²", "note": "1s of N in C4H12HfN2, bonded to 2 C and Hf; its sort is unchecked against measurements", "r²SCAN": 402.6, "HSE06": 402.64, "PBEsol": 402.74}, {"member": "hydroxylated hexagonal La₂O₃(0001), with 10.0 OH per nm²", "note": "1s of N in C4H12HfN2, bonded to 2 C and Hf; its own record has a doubt; its sort is unchecked against measurements. Its energy was slow to settle, as La₂O₃'s is without a hole too.", "r²SCAN": 400.96, "HSE06": 401.01, "PBEsol": 401.08}, {"member": "hydroxylated monoclinic HfO₂(-111), with 2.3 terminal OH and 2.3 bridging OH per nm²", "note": "1s of N in C4H12HfN2, bonded to 2 C and Hf, and to Hf of the surface; its sort is unchecked against measurements", "r²SCAN": 402.78, "HSE06": 402.89, "PBEsol": 402.94}, {"member": "hydroxylated monoclinic HfO₂(001), with 7.6 bridging OH per nm²", "note": "1s of N in C4H12HfN2, bonded to 2 C and Hf, and to Hf of the surface; its sort is unchecked against measurements", "r²SCAN": 403.01, "HSE06": 403.14, "PBEsol": 403.15}, {"member": "hydroxylated monoclinic ZrO₂(-111), with 4.5 bridging OH per nm²", "note": "1s of N in C4H12HfN2, bonded to 2 C and Hf, and to Zr of the surface; its own record has a doubt; its sort is unchecked against measurements", "r²SCAN": 402.59, "HSE06": 402.68, "PBEsol": 402.78}, {"member": "β-Si₃N₄(0001) with 6.0 NH₂ and 6.0 NH per nm²", "note": "1s of N in C4H12HfN2, bonded to 2 C and Hf; its sort is unchecked against measurements", "r²SCAN": 401.63, "HSE06": 401.65, "PBEsol": 401.8}], "agreement": {"margin": 0.1, "all methods": {"on_each_member's_sign": {"agree": 8, "disagree": 0}, "on_each_pair's_order": {"agree": 27, "disagree": 0, "too_close_to_tell": 1}}, "HSE06 against r²SCAN": {"on_each_member's_sign": {"agree": 8, "disagree": 0}, "on_each_pair's_order": {"agree": 27, "disagree": 0, "too_close_to_tell": 1}, "mean_difference": 0.0837, "mean_absolute_difference_as_percent_of_the_mean_size": 0.0, "mean_absolute_difference_in_changes_between_members_as_percent_of_their_mean_size": 5.7}, "PBEsol against r²SCAN": {"on_each_member's_sign": {"agree": 8, "disagree": 0}, "on_each_pair's_order": {"agree": 27, "disagree": 0, "too_close_to_tell": 1}, "mean_difference": 0.15, "mean_absolute_difference_as_percent_of_the_mean_size": 0.0, "mean_absolute_difference_in_changes_between_members_as_percent_of_their_mean_size": 3.4}}}, {"quantity": "C 1s binding energy from the clean face's vacuum level, in eV", "methods_and_checks": ["Plane-wave PAW DFT in VASP 6.6.1, as the difference of total energies with and without a core hole, corrected on a surface for the hole's periodic images. Each functional takes the same structure, which r²SCAN+rVV10 in our DFT code relaxed, mostly from a learned potential's proposal. Each element's binding energies are tied to one measured line, so the functionals' agreement on their size shows little, and it's their changes between members that test them. The runs have a frozen core, and on our test molecules r²SCAN's 2p shifts of Al, Si, P and S were on average 6 to 7% larger than all-electron PySCF's, by up to 0.6 eV, and some metals' were off by as large a share or more. A small shift whose initial- and final-state parts nearly cancel can be off by a larger one. A member with unlike atoms of an element gives the sort that its note names. Unless the quantity names an element, that atom can be of another element from one member to the next, as the one that binds comes first. Outside metals each face has its own zero, its vacuum level, so a change of binding energy between faces includes that of their potentials, and spectra wouldn't show it as it stands. Members can differ in their site and coverage, and their own records have the known errors."], "members": [{"member": "amorphous HfO₂ with 6.7 OH per nm²", "note": "1s of C in C4H12HfN2, bonded to 3 H and N; its sort is unchecked against measurements", "r²SCAN": 289.62, "HSE06": 289.67, "PBEsol": 289.56}, {"member": "amorphous InGaZnO₄ with 6.9 OH per nm²", "note": "1s of C in C4H12HfN2, bonded to 3 H and N; its own record has a doubt; its sort is unchecked against measurements", "r²SCAN": 290.06, "HSE06": 290.11, "PBEsol": 289.99}, {"member": "amorphous Ta₂O₅ with 4.7 OH per nm²", "note": "1s of C in C4H12HfN2, bonded to 3 H and N; its sort is unchecked against measurements", "r²SCAN": 290.53, "HSE06": 290.59, "PBEsol": 290.48}, {"member": "hydroxylated hexagonal La₂O₃(0001), with 10.0 OH per nm²", "note": "1s of C in C4H12HfN2, bonded to 3 H and N; its own record has a doubt; its sort is unchecked against measurements. Its energy was slow to settle, as La₂O₃'s is without a hole too.", "r²SCAN": 289.33, "HSE06": 289.38, "PBEsol": 289.25}, {"member": "hydroxylated monoclinic HfO₂(-111), with 2.3 terminal OH and 2.3 bridging OH per nm²", "note": "1s of C in C4H12HfN2, bonded to 3 H and N; its sort is unchecked against measurements", "r²SCAN": 290.34, "HSE06": 290.39, "PBEsol": 290.27}, {"member": "hydroxylated monoclinic HfO₂(001), with 7.6 bridging OH per nm²", "note": "1s of C in C4H12HfN2, bonded to 3 H and N; its sort is unchecked against measurements", "r²SCAN": 290.54, "HSE06": 290.6, "PBEsol": 290.47}, {"member": "hydroxylated monoclinic ZrO₂(-111), with 4.5 bridging OH per nm²", "note": "1s of C in C4H12HfN2, bonded to 3 H and N; its own record has a doubt; its sort is unchecked against measurements", "r²SCAN": 290.06, "HSE06": 290.07, "PBEsol": 290.06}, {"member": "β-Si₃N₄(0001) with 6.0 NH₂ and 6.0 NH per nm²", "note": "1s of C in C4H12HfN2, bonded to 3 H and N; its sort is unchecked against measurements", "r²SCAN": 289.77, "HSE06": 289.77, "PBEsol": 289.73}], "agreement": {"margin": 0.1, "all methods": {"on_each_member's_sign": {"agree": 8, "disagree": 0}, "on_each_pair's_order": {"agree": 25, "disagree": 0, "too_close_to_tell": 3}}, "HSE06 against r²SCAN": {"on_each_member's_sign": {"agree": 8, "disagree": 0}, "on_each_pair's_order": {"agree": 25, "disagree": 0, "too_close_to_tell": 3}, "mean_difference": 0.0413, "mean_absolute_difference_as_percent_of_the_mean_size": 0.0, "mean_absolute_difference_in_changes_between_members_as_percent_of_their_mean_size": 4.5}, "PBEsol against r²SCAN": {"on_each_member's_sign": {"agree": 8, "disagree": 0}, "on_each_pair's_order": {"agree": 26, "disagree": 0, "too_close_to_tell": 2}, "mean_difference": -0.055, "mean_absolute_difference_as_percent_of_the_mean_size": 0.0, "mean_absolute_difference_in_changes_between_members_as_percent_of_their_mean_size": 5.3}}}, {"quantity": "shift from the substrate's own line, of a surface atom that the species has changed, in eV", "methods_and_checks": ["Plane-wave PAW DFT in VASP 6.6.1, as the difference of total energies with and without a core hole, corrected on a surface for the hole's periodic images. Each functional takes the same structure, which r²SCAN+rVV10 in our DFT code relaxed, mostly from a learned potential's proposal. Each element's binding energies are tied to one measured line, so the functionals' agreement on their size shows little, and it's their changes between members that test them. The runs have a frozen core, and on our test molecules r²SCAN's 2p shifts of Al, Si, P and S were on average 6 to 7% larger than all-electron PySCF's, by up to 0.6 eV, and some metals' were off by as large a share or more. A small shift whose initial- and final-state parts nearly cancel can be off by a larger one. A member with unlike atoms of an element gives the sort that its note names. Unless the quantity names an element, that atom can be of another element from one member to the next, as the one that binds comes first. Outside metals each face has its own zero, its vacuum level, so a change of binding energy between faces includes that of their potentials, and spectra wouldn't show it as it stands. Members can differ in their site and coverage, and their own records have the known errors."], "members": [{"member": "amorphous HfO₂ with 6.7 OH per nm²", "note": "1s of surface O bonded to Hf, and to Hf of the species; its sort is unchecked against measurements", "r²SCAN": -0.26, "HSE06": -0.28, "PBEsol": -0.27}, {"member": "amorphous InGaZnO₄ with 6.9 OH per nm²", "note": "1s of surface O bonded to Ga, and to Hf of the species; its own record has a doubt; its sort is unchecked against measurements", "r²SCAN": -0.21, "HSE06": -0.2, "PBEsol": -0.21}, {"member": "amorphous Ta₂O₅ with 4.7 OH per nm²", "note": "1s of surface O bonded to Ta, and to Hf of the species; its sort is unchecked against measurements", "r²SCAN": -0.63, "HSE06": -0.69, "PBEsol": -0.63}, {"member": "hydroxylated hexagonal La₂O₃(0001), with 10.0 OH per nm²", "note": "1s of surface O bonded to 2 La, and to Hf of the species; its own record has a doubt; its sort is unchecked against measurements. Its energy was slow to settle, as La₂O₃'s is without a hole too.", "r²SCAN": 0.44, "HSE06": 0.47, "PBEsol": 0.35}, {"member": "hydroxylated monoclinic HfO₂(-111), with 2.3 terminal OH and 2.3 bridging OH per nm²", "note": "1s of surface O bonded to Hf, and to Hf of the species; its sort is unchecked against measurements", "r²SCAN": -0.99, "HSE06": -1.02, "PBEsol": -0.98}, {"member": "hydroxylated monoclinic HfO₂(001), with 7.6 bridging OH per nm²", "note": "4f7/2 of surface Hf bonded to 6 O, and to N of the species; its sort is unchecked against measurements", "r²SCAN": -0.05, "HSE06": -0.04, "PBEsol": -0.05}, {"member": "hydroxylated monoclinic ZrO₂(-111), with 4.5 bridging OH per nm²", "note": "1s of surface O bonded to Zr, and to Hf of the species; its own record has a doubt; its sort is unchecked against measurements", "r²SCAN": -1.09, "HSE06": -1.11, "PBEsol": -1.05}, {"member": "β-Si₃N₄(0001) with 6.0 NH₂ and 6.0 NH per nm²", "note": "1s of surface N bonded to H and Si, and to Hf of the species; its sort is unchecked against measurements", "r²SCAN": 0.19, "HSE06": 0.2, "PBEsol": 0.18}], "agreement": {"margin": 0.1, "all methods": {"on_each_member's_sign": {"agree": 7, "disagree": 0, "too_close_to_tell": 1}, "on_each_pair's_order": {"agree": 26, "disagree": 0, "too_close_to_tell": 2}}, "HSE06 against r²SCAN": {"on_each_member's_sign": {"agree": 7, "disagree": 0, "too_close_to_tell": 1}, "on_each_pair's_order": {"agree": 26, "disagree": 0, "too_close_to_tell": 2}, "mean_difference": -0.00875, "mean_absolute_difference_as_percent_of_the_mean_size": 4.9, "mean_absolute_difference_in_changes_between_members_as_percent_of_their_mean_size": 5.2}, "PBEsol against r²SCAN": {"on_each_member's_sign": {"agree": 7, "disagree": 0, "too_close_to_tell": 1}, "on_each_pair's_order": {"agree": 26, "disagree": 0, "too_close_to_tell": 2}, "mean_difference": -0.0075, "mean_absolute_difference_as_percent_of_the_mean_size": 4.1, "mean_absolute_difference_in_changes_between_members_as_percent_of_their_mean_size": 5.7}}}]}